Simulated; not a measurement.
{"formula": "Mn4SnSe8", "space_group": "R-3m", "property": "magnetic ground state among collinear orders", "method": {"name": "r²SCAN", "program": "dft", "known_error": "On metals of V to Ni other than oxides and halides in our tests, it told rightly whether a magnet has a net moment or is an antiferromagnet in 82 of 96, made strong magnets' net moments 14% too large on average, and gave moments to 13 of 22 that have no magnetic order. Its competing phases and elements may have used any of our builds. Put on one zero, their energies agreed within 0.13 meV per atom in nine of ten, but about one magnetic run in fifty ended in another state."}, "notes": ["The moments are spins alone, and a site's is that within a sphere whose radius is about 0.4 of its atom's shortest bond.", "A label such as Mn1 counts that element's sites, in the structure's order.", "The values with spin–orbit coupling rest on a further run, with no atom moved and the spins started along c. All the others leave it out.", "The polarisation is averaged over about 0.1 eV.", "Moments that are too large can reverse the polarisation's sign, as they do in iron.", "In our tests r²SCAN made most magnetic metals' net moments too large, a few by over half. A weak moment can be several times too large, and even a large one may not be real.", "Without a U, r²SCAN can turn an insulating sulfide or selenide with moments into a metal, as r²SCAN did GaV₄S₈ in our tests, though most such metals had no gap in HSE06 either."], "caution": "Some of these results are doubtful; see the notes after them.", "values": {"magnetic_order": "ferromagnetic", "kind_of_order_is_decided_in_this_method": true, "net_moment_μB_per_formula_unit": 14.05, "magnetisation_T": 0.52, "site_moments_μB": {"Mn1": 4.04, "Mn2": 3.57, "Se1": -0.19, "Se2": -0.14}, "spin_polarisation_at_fermi_level_percent": 96, "with_spin_orbit": {"sizes_of_spin_moments_μB": {"Mn": {"from": 3.57, "to": 4.02}, "Se": 0.15}, "net_spin_moment_μB_per_formula_unit": 14.05}, "without_it_on_the_same_k_points": {"sizes_of_spin_moments_μB": {"Mn": {"from": 3.57, "to": 4.02}, "Se": 0.15}, "net_spin_moment_μB_per_formula_unit": 14.03}, "list_of_orders": [{"order": "parallel spins", "energy_meV_per_magnetic_atom": 0}, {"order": "spins opposed in none of the Mn1–Mn2 pairs at 3.67 Å, none of the Mn2–Mn2 pairs at 3.67 Å and half of the Mn1–Mn2 pairs at 7.04 Å", "energy_meV_per_magnetic_atom": 36}, {"order": "spins opposed in 1/3 of the Mn1–Mn2 pairs at 3.67 Å, 2/3 of the Mn2–Mn2 pairs at 3.67 Å and 1/3 of the Mn1–Mn2 pairs at 7.04 Å", "energy_meV_per_magnetic_atom": 52}, {"order": "spins opposed in all of the Mn1–Mn2 pairs at 3.67 Å, none of the Mn2–Mn2 pairs at 3.67 Å and all of the Mn1–Mn2 pairs at 7.04 Å", "energy_meV_per_magnetic_atom": 84}]}, "structure": {"cell": {"a": 7.35, "c": 20.135}, "sites": [["Mn", "3a", 0, 0, 0], ["Mn", "9e", 0.5, 0, 0], ["Sn", "3b", 0, 0, 0.5], ["Se", "6c", 0, 0, 0.2657], ["Se", "18h", 0.165, 0.835, 0.5958]], "relaxed_in": "r²SCAN", "starting_structure": "a calculated one from the Alexandria database"}, "ground_state": {"method": "r²SCAN", "program": "dft", "energy_above_hull_meV_per_atom": 47}, "notes_on_the_results": {"notes": ["By their coarse meshes of k-points, the list's energies can be several meV off.", "This is the lowest state found from ten collinear starts. The list's distances and energies, per Mn, are from rougher runs with fewer k-points, on the structure relaxed from parallel spins. With the two compared states relaxed and with the full k-points, the best other state of short period (spins opposed in none of the Mn1–Mn2 pairs at 3.67 Å, none of Mn2–Mn2 at 3.67 Å and all of Mn1–Mn2 at 7.04 Å) lies 55 meV per Mn higher. An order that turns over less often, as with two layers up and two down, or unevenly, as with one spin in four, lies closer to parallel spins, at +36 meV per Mn in the rougher runs, but isn't counted as the best other state. At least one more order whose period is longer than the shortest in its direction lies closer too, and isn't counted either. The list leaves out further states, from +60 up."]}}